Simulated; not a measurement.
{"material": "amorphous SiO₂/largely crystalline HfO₂ with an oxide layer of 75% Sc and 25% P", "family": "dipole layers between amorphous silica and largely crystalline hafnia", "design": {"dopant": "P", "codopant": "Sc", "share": 75}, "added_cations_1e14_per_cm2": {"P": 1.81, "Sc": 5.44}, "method": "Learned potentials made this structure. NEP89 quenched the two films, and PET-MAD relaxed them, and then, with every mass set to 25 u, melted the middle of the stack at 5000 K, held it at 3200 K for 4.5 ps, cooled it to 1400 K in 9 ps and then to 100 K, and relaxed it. r²SCAN at 500 eV (PAW, Γ point, dipole correction) then relaxed it for up to 12 steps, towards 0.12 eV/Å. Atoms tagged 0 stayed where the potentials put them, and those tagged 2 moved as one body. The undoped stacks' and crystalline oxides' values were calculated beforehand in the DFT code, with the same PAW files. A threshold shift is the vacuum step of a blank, which is the same stack with a layer of HfO₂, less this stack's. In trials with P alone, no chain of bonds joined the silica to the hafnia in 3 of 16 cells. The shift of such a cell is that of two separate faces with the oxide between them, and not of a bonded gate stack.", "check_against_measurements": "This method missed its check: for six elements, differences between mean shifts were 0.32 V off, where 0.25 was allowed and predicting no change gives 0.44. That supports a large change's direction, and not its size. The other quantities are unchecked. No measured shift was compared for P. Measured with Sc alone, in other stacks: −0.05 V for a whole film of its oxide, with fixed charge taken out (Adachi et al., ECS Transactions 11(4), 157, 2007).", "limits": "There is no silicon channel, gate metal or fixed charge, and the layer was put at the interface by hand. The potentials have no explicit long-range electrostatics. PET-MAD's energies favour large dipoles more than r²SCAN's do, so it probably exaggerates differences between layers. The slab's free faces can set its gap. The melt's height is fixed by an assumed volume for each oxide, which the added thickness mostly repeats.", "note": "This is one small glass. Its step scatters from glass to glass by 0.6 to 1.2 V, depending on the layer, so only the mean of many is a prediction. A state's shares are as the DFT code divides it among the atoms, and another division would give other shares.", "zero_of_the_shifts": "The blank only adds HfO₂ to HfO₂, which should shift nothing, yet its vacuum step lies 0.26 ± 0.05 V from that of the stack with no layer, for an unknown cause. So the zero of these shifts is unsure by about that much, and those from the blank were mostly more negative than the measured ones. This layer's mean shift is negative from the blank and positive from the stack with no layer, so the calculation doesn't show which way it moves a threshold.", "threshold_shift_of_all_cells_V": {"mean": -0.219, "standard_error": 0.077, "cells": 128, "mean_from_the_stack_with_no_layer": 0.046}, "r2SCAN": {"vacuum_step_hafnia_less_silica_eV": -1.373, "slab_gap_eV": 3.966, "highest_filled_state_shares": {"O": 0.94, "Si": 0.0, "Hf": 0.06, "Sc": 0.0, "P": 0.0}, "lowest_empty_state_shares": {"O": 0.43, "Si": 0.0, "Hf": 0.5, "Sc": 0.07, "P": 0.0}, "threshold_shift_V": -0.049, "largest_force_left_eV_per_angstrom": 0.716, "dopants": {"P": {"effective_coordination_number": 3.96, "oxygen_bond_angstrom": 1.542, "share_of_its_oxygens_on_Si": 0.25, "share_of_its_oxygens_on_Hf": 0.5}, "Sc": {"effective_coordination_number": 4.64, "oxygen_bond_angstrom": 2.059, "share_of_its_oxygens_on_Si": 0.39, "share_of_its_oxygens_on_Hf": 0.61}}, "Si_O_Si_bridges": 43, "oxygens_on_one_Si": 10, "O_O_bonds": 0}, "structure_from_the_learned_potentials": {"cell_angstrom": [10.5, 10.5, 29.0], "elements": "O O Si O O O O O O Si Si O Si Si Si O O O Si O O O Si O O O Si Si O O Si O O O Si O Si O O Si O O O O O Si O Si O Si Si O O Si Si Si O O O O O Si O O O O Si Si O O O O Hf Hf O Hf O O Hf O Hf O O Hf Hf O Hf O Hf O O O O O O Hf O O O O O Hf O Hf O O Hf Hf O O Hf O O O O O O O O O Hf O O O O Hf O O Hf Hf Hf O O Hf O Hf Hf O O O O O Hf O Sc O Sc O P Sc O Sc O O O O O Sc O Sc O O O P O O", "tags": "1000010001111101010001000001111010010001110111011001110010010001001010101112121211112221212222111111221111212121222121221211221211112222222211221111111111111111111111", "positions_angstrom": [[5.122, 4.331, 10.128], [2.27, 1.735, 8.388], [4.449, 5.534, 6.19], [8.019, 7.15, 5.198], [8.524, 3.012, 6.422], [10.496, 5.018, 10.505], [5.318, 6.712, 5.45], [0.569, 9.319, 8.638], [6.514, 10.289, 7.688], [3.051, 0.787, 9.498], [1.724, 7.628, 12.706], [5.873, 9.095, 9.813], [1.695, 2.047, 11.554], [0.717, 9.45, 14.799], [6.81, 8.898, 8.506], [6.056, 2.705, 12.268], [5.598, 1.404, 5.825], [8.343, 8.987, 9.107], [6.651, 0.181, 6.09], [6.735, 7.722, 7.396], [9.37, 0.597, 7.842], [4.924, 3.25, 14.617], [8.494, 4.187, 7.535], [1.124, 5.967, 8.313], [9.398, 8.479, 6.889], [2.342, 7.92, 7.167], [1.857, 1.486, 6.8], [9.8, 3.548, 10.197], [4.615, 1.046, 9.839], [10.496, 5.602, 15.702], [7.499, 2.064, 11.823], [7.057, 4.287, 8.235], [2.139, 9.359, 15.482], [2.818, 5.676, 6.096], [5.484, 4.293, 8.58], [2.933, 2.983, 11.053], [4.62, 2.615, 6.323], [8.17, 0.663, 5.653], [8.886, 5.684, 7.119], [4.698, 9.024, 13.086], [0.758, 8.816, 13.274], [5.926, 8.013, 13.068], [1.88, 10.378, 6.568], [3.273, 8.152, 12.942], [0.351, 2.466, 10.749], [1.257, 5.935, 10.02], [4.791, 5.529, 7.786], [5.522, 3.909, 13.196], [4.855, 10.168, 11.977], [1.972, 9.331, 7.802], [1.638, 6.504, 6.847], [8.4, 3.153, 10.962], [1.559, 2.087, 13.147], [3.75, 4.353, 10.996], [9.27, 1.555, 6.518], [6.573, 7.714, 5.776], [1.295, 7.176, 11.18], [0.367, 1.914, 6.241], [4.869, 4.063, 5.591], [7.034, 0.809, 10.87], [4.868, 2.918, 7.924], [9.285, 6.987, 6.236], [3.149, 9.836, 8.794], [4.251, 4.68, 12.499], [9.59, 3.572, 8.563], [6.321, 9.27, 5.303], [5.631, 0.031, 10.596], [9.541, 9.507, 8.145], [2.156, 0.647, 10.856], [3.066, 2.214, 6.003], [2.758, 5.392, 10.274], [0.346, 6.641, 5.845], [4.914, 4.454, 19.643], [8.243, 4.454, 19.683], [10.309, 0.449, 20.019], [3.071, 0.721, 22.265], [6.52, 0.472, 20.062], [8.32, 9.813, 21.786], [4.83, 9.493, 19.438], [6.569, 7.408, 23.799], [8.811, 4.474, 16.375], [8.336, 0.536, 18.23], [10.006, 5.755, 20.221], [6.647, 1.709, 18.231], [10.07, 5.968, 22.276], [3.066, 4.594, 23.75], [8.324, 3.304, 23.372], [4.45, 5.592, 17.986], [4.822, 8.556, 23.37], [4.147, 8.402, 17.683], [1.322, 7.085, 21.984], [4.819, 1.839, 21.979], [4.821, 7.087, 21.981], [3.068, 9.845, 23.733], [6.549, 3.163, 19.686], [8.174, 9.556, 19.612], [9.998, 3.262, 19.973], [1.277, 8.205, 18.225], [8.083, 7.169, 15.567], [6.53, 8.502, 19.423], [10.069, 7.407, 23.799], [3.071, 5.968, 22.276], [2.847, 0.409, 19.671], [1.35, 4.15, 19.726], [4.91, 0.525, 17.965], [1.269, 2.54, 18.168], [6.57, 5.971, 22.273], [3.213, 1.839, 18.192], [10.074, 2.154, 23.793], [4.674, 9.792, 14.573], [8.321, 8.558, 23.371], [4.871, 3.098, 17.692], [8.326, 4.563, 21.793], [1.325, 1.838, 21.974], [1.316, 9.81, 21.786], [8.368, 3.142, 17.936], [6.573, 9.85, 23.742], [3.132, 8.365, 20.013], [4.826, 9.811, 21.787], [10.075, 4.597, 23.75], [1.316, 9.478, 19.793], [3.071, 2.151, 23.799], [6.576, 5.634, 20.15], [1.264, 5.599, 18.361], [4.816, 4.561, 21.794], [4.82, 3.304, 23.374], [8.769, 5.614, 18.029], [6.571, 4.597, 23.744], [2.931, 6.927, 18.522], [4.964, 4.676, 16.205], [10.171, 6.964, 18.611], [3.105, 5.685, 20.178], [8.319, 7.087, 21.982], [10.072, 0.719, 22.266], [6.57, 2.157, 23.795], [1.321, 8.554, 23.371], [6.57, 0.722, 22.268], [3.073, 7.405, 23.802], [10.07, 9.848, 23.741], [8.322, 1.838, 21.98], [9.917, 8.424, 19.978], [3.208, 3.195, 19.735], [1.323, 3.303, 23.372], [1.321, 4.559, 21.791], [1.275, 2.278, 15.05], [4.862, 6.491, 15.329], [3.701, 8.253, 15.758], [8.057, 9.695, 15.583], [1.47, 5.707, 15.242], [4.878, 1.213, 15.438], [8.205, 1.557, 13.182], [6.56, 6.686, 14.301], [0.092, 0.44, 14.957], [10.213, 8.417, 15.632], [2.317, 6.639, 16.144], [9.728, 2.818, 15.628], [6.702, 4.955, 13.449], [8.554, 1.156, 15.032], [6.723, 1.552, 16.105], [9.927, 1.853, 18.613], [8.81, 8.371, 17.652], [2.084, 4.304, 15.242], [1.515, 6.328, 13.777], [8.727, 8.448, 16.094], [2.991, 1.649, 16.141], [6.88, 4.729, 16.124]]}, "structure_after_r2SCAN": {"cell_angstrom": [10.5, 10.5, 29.0], "elements": "O O Si O O O O O O Si Si O Si Si Si O O O Si O O O Si O O O Si Si O O Si O O O Si O Si O O Si O O O O O Si O Si O Si Si O O Si Si Si O O O O O Si O O O O Si Si O O O O Hf Hf O Hf O O Hf O Hf O O Hf Hf O Hf O Hf O O O O O O Hf O O O O O Hf O Hf O O Hf Hf O O Hf O O O O O O O O O Hf O O O O Hf O O Hf Hf Hf O O Hf O Hf Hf O O O O O Hf O Sc O Sc O P Sc O Sc O O O O O Sc O Sc O O O P O O", "tags": "1000010001111101010001000001111010010001110111011001110010010001001010101112121211112221212222111111221111212121222121221211221211112222222211221111111111111111111111", "positions_angstrom": [[5.068, 4.368, 10.099], [2.27, 1.735, 8.388], [4.449, 5.534, 6.19], [8.019, 7.15, 5.198], [8.524, 3.012, 6.422], [10.473, 5.036, 10.502], [5.318, 6.712, 5.45], [0.569, 9.319, 8.638], [6.514, 10.289, 7.688], [3.072, 0.797, 9.469], [1.42, 7.751, 12.385], [5.821, 9.053, 9.766], [1.696, 2.118, 11.556], [0.275, 9.429, 14.506], [6.81, 8.898, 8.506], [6.032, 2.582, 11.986], [5.598, 1.404, 5.825], [8.34, 8.987, 9.105], [6.651, 0.181, 6.09], [6.735, 7.722, 7.396], [9.37, 0.597, 7.842], [4.565, 3.017, 14.225], [8.494, 4.187, 7.535], [1.124, 5.967, 8.313], [9.398, 8.479, 6.889], [2.342, 7.92, 7.167], [1.857, 1.486, 6.8], [9.83, 3.562, 10.164], [4.638, 1.081, 9.74], [10.074, 5.297, 14.944], [7.512, 1.975, 11.612], [7.057, 4.287, 8.235], [1.69, 9.405, 15.199], [2.818, 5.676, 6.096], [5.484, 4.293, 8.58], [2.975, 3.138, 11.379], [4.62, 2.615, 6.323], [8.17, 0.663, 5.653], [8.886, 5.684, 7.119], [4.473, 8.955, 12.794], [0.426, 8.908, 12.94], [5.578, 7.811, 12.693], [1.88, 10.378, 6.568], [2.961, 8.26, 12.61], [0.452, 2.514, 10.601], [1.209, 5.959, 9.974], [4.791, 5.529, 7.786], [5.612, 3.632, 13.108], [4.844, 10.208, 11.854], [1.972, 9.331, 7.802], [1.638, 6.504, 6.847], [8.435, 3.123, 10.887], [1.25, 2.02, 13.082], [3.794, 4.487, 11.085], [9.27, 1.555, 6.518], [6.573, 7.714, 5.776], [1.079, 7.36, 10.843], [0.367, 1.914, 6.241], [4.869, 4.063, 5.591], [7.08, 0.746, 10.627], [4.868, 2.918, 7.924], [9.285, 6.987, 6.236], [3.149, 9.836, 8.794], [4.653, 4.872, 12.457], [9.59, 3.572, 8.563], [6.321, 9.27, 5.303], [5.63, 0.031, 10.473], [9.541, 9.507, 8.145], [2.255, 0.751, 10.868], [3.066, 2.214, 6.003], [2.713, 5.498, 10.443], [0.346, 6.641, 5.845], [4.256, 4.454, 19.039], [7.547, 4.504, 19.004], [9.641, 0.522, 19.297], [2.386, 0.753, 21.612], [5.898, 0.506, 19.43], [7.636, 9.845, 21.133], [4.188, 9.471, 18.856], [5.884, 7.44, 23.146], [7.943, 4.448, 15.622], [7.711, 0.543, 17.52], [9.255, 5.804, 19.576], [5.992, 1.746, 17.714], [9.385, 6.001, 21.623], [2.382, 4.626, 23.097], [7.639, 3.336, 22.719], [3.617, 5.523, 17.398], [4.137, 8.588, 22.717], [3.62, 8.309, 17.195], [0.637, 7.117, 21.331], [4.134, 1.871, 21.326], [4.136, 7.119, 21.328], [2.384, 9.877, 23.08], [5.88, 3.176, 19.216], [7.554, 9.603, 18.967], [9.323, 3.311, 19.201], [0.601, 8.227, 17.641], [7.623, 6.922, 14.929], [5.921, 8.539, 18.854], [9.384, 7.439, 23.146], [2.386, 6.0, 21.623], [2.226, 0.438, 19.166], [0.684, 4.155, 19.09], [4.26, 0.49, 17.347], [0.677, 2.538, 17.451], [5.885, 6.003, 21.62], [2.594, 1.83, 17.705], [9.39, 2.186, 23.14], [4.355, 9.628, 14.299], [7.636, 8.59, 22.718], [4.249, 3.069, 17.232], [7.641, 4.595, 21.14], [0.64, 1.87, 21.321], [0.631, 9.842, 21.133], [7.5, 3.191, 17.34], [5.888, 9.882, 23.089], [2.442, 8.411, 19.43], [4.141, 9.843, 21.134], [9.39, 4.629, 23.097], [0.604, 9.549, 19.157], [2.386, 2.183, 23.146], [5.89, 5.684, 19.463], [0.589, 5.611, 17.762], [4.131, 4.593, 21.14], [4.135, 3.336, 22.721], [8.245, 5.544, 17.268], [5.886, 4.629, 23.091], [2.24, 6.964, 17.977], [4.012, 4.594, 15.672], [9.506, 6.966, 17.976], [2.407, 5.706, 19.575], [7.634, 7.12, 21.329], [9.388, 0.751, 21.613], [5.886, 2.189, 23.142], [0.636, 8.586, 22.717], [5.886, 0.754, 21.614], [2.388, 7.437, 23.149], [9.385, 9.88, 23.088], [7.637, 1.87, 21.326], [9.247, 8.464, 19.343], [2.516, 3.214, 19.184], [0.638, 3.335, 22.719], [0.636, 4.591, 21.138], [0.68, 2.249, 14.914], [4.178, 6.414, 14.772], [3.213, 8.178, 15.28], [7.5, 9.453, 14.824], [1.026, 5.697, 14.733], [4.316, 1.045, 15.076], [8.15, 1.444, 12.965], [5.949, 6.354, 13.892], [-0.403, 0.369, 14.826], [9.704, 8.267, 15.097], [1.648, 6.743, 15.677], [9.102, 2.673, 15.525], [6.964, 4.425, 13.643], [8.023, 0.968, 14.832], [6.162, 1.45, 15.607], [9.228, 1.969, 17.757], [8.134, 8.285, 16.981], [1.918, 4.43, 14.857], [1.214, 6.347, 13.286], [8.177, 8.266, 15.429], [2.461, 1.688, 15.672], [5.973, 4.838, 15.844]]}, "run_times": ["melt and quench of 2 cells with the learned potential PET-MAD, 64 runs (166 atoms): 2,189 to 5,757 s each on 4 vCPUs (AMD EPYC, Intel Xeon).", "r²SCAN relaxation, 128 runs (166 atoms): 149 to 872 s each on 16 vCPUs (AMD EPYC, Intel Xeon).", "HSE06 single point, 4 runs (166 atoms): 520 to 951 s each on 16 vCPUs (AMD EPYC, Intel Xeon)."]}